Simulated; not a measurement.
{"formula": "BaAlIrO6", "space_group": "P312", "property": "band gap", "method": {"name": "HSE06, without phonons or spin–orbit coupling", "program": "The DFT code (and the DFT code for the ground state's spin–orbit coupling)", "known_error": "In our one test on a magnet of a 4d or 5d metal HSE06's gap was about 2 eV wider than the measured one, and in 44 magnetic insulators of 3d metals it missed by 0.7 eV on average."}, "notes": ["Whether the gap is direct is judged in the zone of the magnetic cell, which is twice as large as the crystal's primitive cell and folds its bands.", "HSE06 with spin–orbit coupling isn't set up here for magnets.", "Spin–orbit coupling, which is left out, may change this gap.", "An atomic sphere holds only a third to three quarters of a 4d or 5d ion's spin.", "The remaining notes are on the crystal's structure and ground state.", "The ground state's two gaps alone don't show whether spin–orbit coupling has inverted the bands.", "The magnetic orders were compared without spin–orbit coupling, which is strong on Ir, and can change which is lowest.", "r²SCAN can choose the wrong magnetic order, or give one to a crystal that really has none."], "caution": "Some of these results are doubtful; see the notes after them.", "values": {"band_gap_eV": 1.27, "gap_type": "indirect, but nearly direct", "least_direct_gap_eV": 1.28, "band_gap_with_spin_orbit_eV": null, "sizes_of_the_largest_moments_within_atomic_spheres_μB": {"Ir": 0.73, "O": 0.19}}, "structure": {"cell": {"a": 5.081, "c": 5.749}, "sites": [["Ba", "1a", 0, 0, 0], ["Al", "1d", "1/3", "2/3", 0.5], ["Ir", "1f", "2/3", "1/3", 0.5], ["O", "6l", -0.0004, 0.3913, 0.6861]], "relaxed_in": "r²SCAN", "starting_structure": "a calculated one from the Alexandria database"}, "ground_state": {"method": "r²SCAN", "program": "The DFT code, and the DFT code for spin–orbit coupling, in r²SCAN's locally collinear form", "energy_above_hull_meV_per_atom": 80, "band_gap_eV": 0.16, "band_gap_with_spin_orbit_eV": 0.19, "magnetic_order": "antiferromagnetic"}, "notes_on_the_results": {"notes": ["HSE06 can hold up moments and open a false gap in a compound of a 4d or 5d metal that is really a metal, as many ruthenates and molybdates are.", "The remaining notes are on the crystal's structure and ground state.", "In its magnetic order, a distortion strains the crystal by up to 2.3% and shifts atoms by up to 0.05 Å, which is averaged out in the structure that is given.", "The two runs' gaps are 0.19 eV with the coupling and 0.17 eV without it. The gap with the coupling is given as it stands, so its difference from the ground state's own gap includes the change of PAW data. The spins' common axis was held where it started, and another may be lower in energy.", "With spin–orbit coupling, Ir's spin density can point many ways within each atom, and r²SCAN has no unique form for that. The run with it takes the locally collinear form, which follows the spin's direction at each point. The gap and Ir's spin can depend strongly on that choice, and on the code. The projected form, which is the DFT code's default and takes only the spin along one axis, tends to give narrower gaps, and the multicollinear form wider ones. None is known to be the most accurate."]}, "run_times": {"this_property": ["HSE06 single point with band energies, 2 runs (18 atoms, 36 k-points, spin-polarised): 87 s (bands at 6 k-points) and 1.8 min (bands at 14 k-points) on 16 vCPUs (Intel Xeon)."]}}